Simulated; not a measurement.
{"formula": "PaV(PO4)2", "space_group": "P-3m1", "property": "magnetic ground state among collinear orders", "method": {"name": "r²SCAN+U (U = 1 eV on V)", "program": "dft", "known_error": "On oxides and halides with a U in our tests, it told rightly whether a magnet has a net moment or is an antiferromagnet in 158 of 184, missed measured ordered moments by 0.3 μB on average, and gave an order to 10 of 11 that really have none."}, "notes": ["The moments are spins alone, and a site's is that within a sphere whose radius is about 0.4 of its atom's shortest bond.", "The values with spin–orbit coupling rest on a further run, with no atom moved and the spins started along c. All the others leave it out.", "Few compounds of Pa have been made, so a missing competing phase is likelier than usual.", "A partly filled 5f shell has several states in r²SCAN, and a calculation can end in one that is up to 0.1 eV per atom above the lowest, with another gap and another ranking of the magnetic orders.", "The moments on protactinium are the spins alone, without the orbital moment, which opposes the spin and is usually as large or larger. The real moments on protactinium, and their order, may be quite different, or they may vanish.", "r²SCAN puts the filled 5f levels of protactinium too high and the empty ones too low, so the real gap may be much wider than r²SCAN's, as it was by 1.5 to 2 eV in our tests of three dioxides.", "With spin–orbit coupling a gap in r²SCAN+U is usually too narrow, so it needn't be nearer the real one than the gap without."], "caution": "Some of these results are doubtful; see the notes after them.", "structure": {"cell": {"a": 5.121, "c": 6.733}, "sites": [["Pa", "1a", 0, 0, 0], ["V", "1b", 0, 0, 0.5], ["P", "2d", "1/3", "2/3", 0.2121], ["O", "2d", "1/3", "2/3", 0.985], ["O", "6i", 0.1691, 0.8309, 0.2825]], "relaxed_in": "r²SCAN+U (U = 1 eV on V)", "starting_structure": "a calculated one from the Alexandria database"}, "values": {"magnetic_order": "antiferromagnetic", "kind_of_order_is_decided_in_this_method": true, "net_moment_μB_per_formula_unit": 0.0, "site_moments_μB": {"Pa": [0.93, -0.93], "V": [2.19, -2.19]}, "with_spin_orbit": {"sizes_of_spin_moments_μB": {"Pa": 0.88, "V": 2.2}}, "without_it_on_the_same_k_points": {"sizes_of_spin_moments_μB": {"Pa": 0.93, "V": 2.19}}, "list_of_orders": [{"order": "the ground state's order (spins opposed in none of the Pa–V pairs at 3.37 Å and 2/3 of the Pa–Pa pairs at 5.12 Å)", "energy_meV_per_magnetic_atom": -1.3}, {"order": "parallel spins", "energy_meV_per_magnetic_atom": 0}, {"order": "spins opposed in half of the Pa–V pairs at 3.37 Å and 2/3 of the Pa–Pa pairs at 5.12 Å", "energy_meV_per_magnetic_atom": 7.5}, {"order": "spins opposed in all of the Pa–V pairs at 3.37 Å and 2/3 of the Pa–Pa pairs at 5.12 Å", "energy_meV_per_magnetic_atom": 16.3}, {"order": "Pa opposed to V (spins opposed in all of the Pa–V pairs at 3.37 Å and none of the Pa–Pa pairs at 5.12 Å)", "energy_meV_per_magnetic_atom": 19.6}]}, "ground_state": {"method": "r²SCAN+U", "program": "dft", "energy_above_hull_meV_per_atom": 58}, "notes_on_the_results": {"notes": ["By their coarse meshes of k-points, the list's energies can be several meV off.", "Spins are parallel out to 3.37 Å, and opposed in 2/3 of the Pa–Pa pairs at 5.12 Å and in 2/3 of the V–V pairs at 5.12 Å. The spins form alternating (100) layers, 4.4 Å apart.", "This is the lowest state found from seven collinear starts. The list's distances and energies, per Pa or V atom, are from rougher runs with fewer k-points, on the structure relaxed from parallel spins. With the full k-points, and relaxed only where that promised a gain, this state lies 1.2 meV per Pa or V atom below parallel spins. Relaxing this order promised next to no gain, so its structure is the one to which the parallel start relaxed. The list leaves out further states, from +9.8 up."]}}